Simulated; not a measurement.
{"formula": "C22H28I4N4O2PtS2", "space_group": "P-1", "property": "orbital make-up of the electronic states", "method": {"name": "r²SCAN+rVV10, with Löwdin's projections of the states", "program": "our DFT code", "known_error": "In our tests on 61 crystals, our DFT code and VASP agreed within 0.05 eV on a centre and 1 point on a share nine times in ten, but another choice of orbitals often changes a share by 10 to 60% of itself, and typically moves a centre by 0.1 eV, or by 0.3 for an early metal's d and 0.7 for a metal's p."}, "notes": ["Our DFT code projects the states on free atoms' orbitals, made orthogonal by Löwdin's method, and our own script averages over energy, so counts and shares are approximate.", "A shell's centre is the mean energy of the middle 80% of its filled states, over all its element's atoms, and its marks are the means around their 10% and 90% points. Its count includes its share of the bonds, so a formally empty shell has one too.", "Energies are from the valence-band top, and states are counted down to −12 eV. A shell may have gaps between its marks, so its centre is a mean and needn't be a level. Weight in a distant band can pull a mark far out, and the centre too.", "The shares of the highest filled and the lowest empty state are means over any states that are degenerate with them. Those within 0.3 eV can differ, since a flatter band nearby can outweigh that state.", "The rest of the states lies in shells that aren't named, such as most elements' outer s, or in no orbital, as between the atoms. Most metals' empty p shells aren't projected on, so their neighbours' counts and shares take in part of that weight.", "These states are calculated without spin–orbit coupling, which would split I 5p and Pt 5d.", "The remaining notes are on the crystal's structure and ground state.", "With spin–orbit coupling a gap in r²SCAN+rVV10 is usually too narrow, so it needn't be nearer the real one than the gap without."], "caution": "Some of these results are doubtful; see the notes after them.", "values": {"filled_shells": {"N 2p": {"electrons_per_atom": 3.4, "centre_eV": -6.37, "lower_mark_eV": -10.5, "upper_mark_eV": -1.7}, "H 1s": {"electrons_per_atom": 0.7, "centre_eV": -5.85, "lower_mark_eV": -10.2, "upper_mark_eV": -3.1}, "Pt 5d": {"electrons_per_atom": 8.8, "centre_eV": -2.27, "lower_mark_eV": -4.7, "upper_mark_eV": -0.5}, "C 2p": {"electrons_per_atom": 2.7, "centre_eV": -5.21, "lower_mark_eV": -9.3, "upper_mark_eV": -1.9}, "O 2p": {"electrons_per_atom": 4.6, "centre_eV": -4.16, "lower_mark_eV": -7.5, "upper_mark_eV": -1.8}, "S 3p": {"electrons_per_atom": 4.2, "centre_eV": -3.0, "lower_mark_eV": -6.5, "upper_mark_eV": -0.5}, "I 5p": {"electrons_per_atom": 5.1, "centre_eV": -1.69, "lower_mark_eV": -4.0, "upper_mark_eV": -0.3}}, "shares_within_0.3_eV_of_the_valence_band_top_percent": {"I 5p": 63, "Pt 5d": 21, "S 3p": 8, "N 2p": 3, "C 2p": 3, "the rest": 1}, "shares_within_0.3_eV_of_the_conduction_band_bottom_percent": {"I 5p": 84, "Pt 5d": 5, "C 2p": 2, "S 3p": 2, "N 2p": 1, "the rest": 6}, "shares_of_the_highest_filled_state_percent": {"I 5p": 73, "Pt 5d": 20, "S 3p": 3, "C 2p": 2, "N 2p": 1, "the rest": 1}, "shares_of_the_lowest_empty_state_percent": {"I 5p": 74, "Pt 5d": 12, "S 3p": 5, "C 2p": 1, "the rest": 8}}, "structure": {"cell": {"a": 8.438, "b": 9.267, "c": 9.941, "alpha": 76.25, "beta": 78.73, "gamma": 85.98}, "sites": [["N", "2i", 0.0126, 0.6704, 0.7187], ["N", "2i", 0.1026, 0.0944, 0.2844], ["H", "2i", 0.0333, 0.3186, 0.3711], ["H", "2i", 0.0448, 0.4924, 0.8848], ["H", "2i", 0.0577, 0.7122, 0.371], ["H", "2i", 0.1235, 0.6793, 0.2005], ["H", "2i", 0.1204, 0.0107, 0.2329], ["H", "2i", 0.1443, 0.5386, 0.3497], ["H", "2i", 0.1636, 0.468, 0.5801], ["H", "2i", 0.1782, 0.3278, 0.7308], ["H", "2i", 0.2245, 0.5674, 0.7763], ["H", "2i", 0.2687, 1.0031, 0.6431], ["H", "2i", 0.3124, 0.8726, 0.2495], ["H", "2i", 0.4431, 0.7884, 0.7277], ["H", "2i", 0.446, 0.382, 0.4285], ["H", "2i", 0.486, 0.6623, 0.3326], ["Pt", "1a", 0, 0, 0], ["C", "2i", 0.0145, 0.2142, 0.2233], ["C", "2i", 0.0647, 0.6296, 0.3082], ["C", "2i", 0.1019, 0.5371, 0.7752], ["C", "2i", 0.1035, 0.4225, 0.6886], ["C", "2i", 0.1724, 0.0839, 0.4019], ["C", "2i", 0.2742, 0.9504, 0.4433], ["C", "2i", 0.3145, 0.926, 0.5772], ["C", "2i", 0.3362, 0.8541, 0.3558], ["C", "2i", 0.4132, 0.8064, 0.6236], ["C", "2i", 0.436, 0.7346, 0.4025], ["C", "2i", 0.4744, 0.7104, 0.536], ["O", "2i", 0.1492, 0.1812, 0.4692], ["S", "2i", 0.0636, 0.7835, 0.9229], ["I", "2i", 0.3079, 0.0539, 0.9368], ["I", "2i", 0.4318, 0.3696, 0.9885]], "relaxed_in": "r²SCAN+rVV10", "starting_structure": "a measured one from the Crystallography Open Database"}, "ground_state": {"method": "r²SCAN+rVV10", "program": "our DFT code", "energy_above_hull_meV_per_atom": 187, "magnetic_order": "none"}, "notes_on_the_results": {"notes": ["What a shell has below the lowest energy that is counted, as in the 2s bands of N, O and F, is left out, so its count can be short. That limit may run through a band here, so the marks and centres of N 2p and H 1s may depend on it.", "The remaining notes are on the crystal's structure and ground state.", "In our tests on crystals of molecules, so narrow a gap in r²SCAN+rVV10 was typically 25 to 40% narrower than HSE06's."]}, "run_times": {"this_property": ["Our DFT code, r²SCAN+rVV10 single point with density of states (63 atoms, 3×3×3 k-mesh, 294-point k-mesh for the density of states): 2.6 min on 16 vCPUs (AMD EPYC)."]}}